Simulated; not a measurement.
{"formula": "MoMn4Zn", "space_group": "F-43m", "property": "magnetic moments under pressure", "method": {"name": "r²SCAN, from cells of slightly less and more volume with the shape and atoms relaxed, at 0 K", "program": "dft", "known_error": "In our tests of r²SCAN on three strongly magnetic metals, the net moment's fall with pressure was within 12% of the measured one in two of them, but three times too small in YFe₂, and in 29 crystals whose d ln m/d ln V was 1 or more, another meta-GGA found no magnetic order in half, and typically differed by a factor of two in the rest."}, "notes": ["r²SCAN can give V, Cr or Mn moments that are too large, or that the real metal lacks, and may then make it far too soft. In one test, on ten metals in which a third or more of the atoms were of those elements and had at least 1 μB, three bulk moduli were 24 to 43% below the measured ones, and the rest within 18%.", "The remaining notes are on the crystal's structure and ground state.", "r²SCAN can give a metal moments that are too large, or that the real one lacks, and can choose the wrong order."], "caution": "The crystal's structure or ground state is in some doubt; see the notes after the results.", "structure": {"cell": {"a": 6.763}, "sites": [["Mo", "4a", 0, 0, 0], ["Mn", "16e", 0.6237, 0.6237, 0.6237], ["Zn", "4c", 0.25, 0.25, 0.25]], "relaxed_in": "r²SCAN", "starting_structure": "a calculated one from the Alexandria database"}, "values": {"log_moment_slope_with_log_volume": 2.45, "hydrostatic_bulk_modulus_GPa": 120}, "ground_state": {"method": "r²SCAN", "program": "dft", "energy_above_hull_meV_per_atom": 241, "magnetic_order": "antiferromagnetic"}, "notes_on_the_results": {"notes": ["With 2% less and more volume (steps of 0.02 in ln V), and the shape and atoms relaxed, in the same magnetic order, the pressure changes by +2.58 and −2.22 GPa, which is a bulk modulus of 120 GPa.", "The integral of the spin density's size, which is 1.72 μB per atom, changes by −4.87% when squeezed and by +4.93% when stretched, so d ln m/d ln V is 2.45.", "The remaining notes are on the crystal's structure and ground state.", "In its magnetic order, a distortion shifts atoms by up to 0.04 Å, which is averaged out in the structure that is given."]}, "run_times": {"this_property": ["r²SCAN relaxation in a fixed cell, 7 runs (12 atoms, 576 k-points, spin-polarised): from 43 s (2 steps) to 96 s (5 steps) on 16 vCPUs (Intel Xeon), summing to 7.0 min."]}}